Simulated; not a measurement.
{"formula": "AgF", "space_group": "Pm-3m", "property": "Bader charges", "method": {"name": "r²SCAN, with Bader's analysis of the density", "program": "our DFT code", "known_error": "In our tests on over 100 crystals, our DFT code's and VASP's mean charges of an element differed by 0.01 e in the median, and by about 0.3 e at most, in perchlorates, where our DFT code's match a calculation with all the electrons."}, "notes": ["A Bader charge is not an oxidation state: in a salt it's usually smaller, and in an alloy it also counts how the atoms share the space.", "Our own script averages the atoms' charges, and gives any maximum of the density on a bond between two like atoms of a non-metal or metalloid to those atoms.", "Electrons between the atoms, as in an electride, count as an atom's unless the density has a maximum there.", "The remaining notes are on the crystal's structure and ground state.", "r²SCAN puts Cu's and Ag's filled d levels too high, so such a compound's gap is typically 1 to 2 eV too narrow, and can close."], "structure": {"cell": {"a": 2.976}, "sites": [["Ag", "1a", 0, 0, 0], ["F", "1b", 0.5, 0.5, 0.5]], "relaxed_in": "r²SCAN", "starting_structure": "a calculated one from the Materials Cloud three-dimensional crystals database, as copied in the data set Massive Atomic Diversity"}, "values": {"mean_charges_e": {"Ag": 0.73, "F": -0.73}, "mean_basin_volumes_Å3": {"Ag": 15.4, "F": 10.9}}, "ground_state": {"method": "r²SCAN", "program": "our DFT code", "energy_above_hull_meV_per_atom": 14, "magnetic_order": "none"}, "notes_on_the_results": {"notes": ["The remaining notes are on the crystal's structure and ground state.", "The crystal lies 14 meV per atom above another structure of this formula, one from our own calculations in space group P6_3/mmc."]}, "run_times": {"this_property": ["Our DFT code, r²SCAN single point with Bader charges (2 atoms, 8,788 k-points): 3 s on 4 vCPUs (AMD EPYC)."]}}